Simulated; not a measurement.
{"formula": "WMo2", "space_group": "I4/mmm", "property": "orbital make-up of the electronic states", "method": {"name": "r²SCAN, with Löwdin's projections of the states", "program": "our DFT code", "known_error": "In our tests on 61 crystals, our DFT code and VASP agreed within 0.05 eV on a centre and 1 point on a share nine times in ten, but another choice of orbitals often changes a share by 10 to 60% of itself, and typically moves a centre by 0.1 eV, or by 0.3 for an early metal's d and 0.7 for a metal's p."}, "notes": ["Our DFT code projects the states on free atoms' orbitals, made orthogonal by Löwdin's method, and our own script averages over energy, so counts and shares are approximate.", "A shell's centre is the mean energy of the middle 80% of its filled states, over all its element's atoms, and its marks are the means around their 10% and 90% points. Its count includes its share of the bonds, so a formally empty shell has one too.", "Energies are from the Fermi level, and states are counted down to −17 eV. A shell may have gaps between its marks, so its centre is a mean and needn't be a level. Weight in a distant band can pull a mark far out, and the centre too.", "Densities of states are of both spins, and are converged to about 5%, except beside narrow peaks and in dips. Those at the Fermi level are averaged over about 0.1 eV, so beside a steep edge they take in its tail.", "The rest of the states lies in shells that aren't named, such as most elements' outer s, or in no orbital, as between the atoms. Most metals' empty p shells aren't projected on, so their neighbours' counts and shares take in part of that weight.", "These states are calculated without spin–orbit coupling, which would split W 5d."], "structure": {"cell": {"a": 3.156, "c": 9.473}, "sites": [["W", "2a", 0, 0, 0], ["Mo", "4e", 0, 0, 0.3332]], "relaxed_in": "r²SCAN", "starting_structure": "a calculated one from the Alexandria database"}, "values": {"filled_shells": {"W 5d": {"electrons_per_atom": 4.8, "centre_eV": -3.12, "lower_mark_eV": -5.0, "upper_mark_eV": -1.2}, "Mo 4d": {"electrons_per_atom": 5.2, "centre_eV": -3.04, "lower_mark_eV": -5.0, "upper_mark_eV": -1.2}}, "states_at_the_fermi_level_per_eV_per_atom": 0.5, "mean_states_per_eV_per_atom_in_ranges_from_the_fermi_level": {"−1.5 to 0 eV": 0.52, "−0.3 to 0 eV": 0.46, "0 to 0.3 eV": 0.55, "0 to 1.5 eV": 0.84}, "shares_at_the_fermi_level_percent": {"Mo 4d": 62, "W 5d": 25, "the rest": 13}, "states_at_the_fermi_level_per_eV_per_atom_of_its_element": {"W 5d": 0.37, "Mo 4d": 0.46}}, "ground_state": {"method": "r²SCAN", "program": "our DFT code", "energy_above_hull_meV_per_atom": 2, "magnetic_order": "none"}, "notes_on_the_results": {"notes": ["Within 1.5 eV of the Fermi level the density of states, per eV and atom and averaged over about 0.1 eV, is highest (1.22) at the upper end of that range. Within 1.5 eV of the Fermi level it is lowest (0.42) at −0.90 eV."]}, "run_times": {"this_property": ["Our DFT code, r²SCAN single point with density of states (3 atoms, 12×12×12 k-mesh, 22×22×22 k-mesh for the density of states): 43 s on 4 vCPUs (Intel Xeon)."]}}